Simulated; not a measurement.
{"formula": "Ca2Ge", "space_group": "Pnma", "property": "the gap and the moments in a hybrid functional", "method": {"name": "a hybrid functional, starting from the crystal as relaxed in r²SCAN", "program": "dft", "settings": {"hybrid": "B3LYP"}, "run_in": "B3LYP", "as_run": ["The DFT code calculated the crystal as relaxed in r²SCAN, with no atom moved, in B3LYP, which has 20% exact exchange at every range, with parameters fitted to molecules."], "in_general": "Bands and any moments are made self-consistent in the hybrid from the ground state's magnetic order, with atoms held and without spin–orbit coupling. The less a crystal screens, the more exact exchange it needs. In our tests against 125 nonmagnetic solids' measured gaps, HSE06 was mostly nearer where PBE0 gave under 5 eV, which averaged 0.5 too wide. PBE0 was nearer above. Beyond 6.5 eV both fell short. The DFT code gives the levels and the moments, and our own scripts find the band edges among them.", "caveats": ["This is the usual orthorhombic Ca₂Ge. A hexagonal structure has also been reported, whose bonds are implausible."]}, "notes": ["The DFT code calculated the crystal as relaxed in r²SCAN, with no atom moved, in B3LYP, which has 20% exact exchange at every range, with parameters fitted to molecules."], "structure": {"cell": {"a": 7.654, "b": 4.832, "c": 9.015}, "sites": [["Ca", "4c", 0.0188, 0.25, 0.1768], ["Ca", "4c", 0.1531, 0.25, 0.5757], ["Ge", "4c", 0.2536, 0.25, 0.8966]], "relaxed_in": "r²SCAN", "starting_structure": "a calculated one from the Materials Project"}, "values": {"band_gap_by_B3LYP_in_eV": 1.25}, "notes_on_the_results": {"notes": ["Band gap (B3LYP): 1.25 eV, direct, at Γ. r²SCAN's own gap is 0.60 eV, and direct."]}, "run_times": {"this_calculation": ["B3LYP single point (12 atoms, 54 k-points): 59 s on 16 vCPUs (Intel Xeon).", "B3LYP single point with band energies (12 atoms, 54 k-points, bands at 6 k-points): 38 s on 16 vCPUs (AMD EPYC).", "Together these used 26 vCPU-minutes."]}}